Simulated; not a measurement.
{"formula": "In2Bi", "space_group": "Cmcm", "property": "Bader charges", "method": {"name": "r²SCAN+rVV10, with Bader's analysis of the density", "program": "our DFT code", "known_error": "In our tests on over 100 crystals, our DFT code's and VASP's mean charges of an element differed by 0.01 e in the median, and by about 0.3 e at most, in perchlorates, where our DFT code's match a calculation with all the electrons."}, "notes": ["Sites are numbered by element in the order of the structure's list, and are given only where an element's atoms differ by 0.05 e or more.", "A Bader charge is not an oxidation state: in a salt it's usually smaller, and in an alloy it also counts how the atoms share the space.", "Our own script averages the atoms' charges, and gives any maximum of the density on a bond between two like atoms of a non-metal or metalloid to those atoms.", "Electrons between the atoms, as in an electride, count as an atom's unless the density has a maximum there.", "The values leave out spin–orbit coupling."], "values": {"mean_charges_e": {"In": 0.15, "Bi": -0.3}, "charges_of_unlike_sites_e": {"In1": 0.08, "In2": 0.22}, "mean_basin_volumes_Å3": {"In": 26.2, "Bi": 33.0}}, "structure": {"cell": {"a": 5.599, "b": 9.853, "c": 6.188}, "sites": [["In", "4c", 0, 0.0018, 0.25], ["In", "4c", 0, 0.6663, 0.25], ["Bi", "4c", 0, 0.3336, 0.25]], "relaxed_in": "r²SCAN+rVV10", "starting_structure": "a calculated one from the Alexandria database"}, "ground_state": {"method": "r²SCAN+rVV10", "program": "our DFT code", "energy_above_hull_meV_per_atom": 23, "magnetic_order": "none"}, "notes_on_the_results": {"notes": ["The remaining notes are on the crystal's structure and ground state.", "The crystal's relaxation began in space group Pnma with 12 atoms in the primitive cell, and ended within 0.03 Å of the higher symmetry of space group Cmcm."]}, "run_times": {"this_property": ["Our DFT code, r²SCAN+rVV10 single point with Bader charges (6 atoms, 560 k-points): 16 s on 4 vCPUs (Intel Xeon)."]}}